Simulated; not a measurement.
{"formula": "KAg2SbS4", "space_group": "I-42m", "property": "Seebeck coefficient against doping and temperature", "of": {"carriers": "holes"}, "method": {"name": "Boltzmann equation at a constant relaxation time, on HSE06's bands with spin–orbit coupling, as our own script fitted them to its levels and r²SCAN's", "program": "The DFT code and BoltzTraP2 26.3.1", "known_error": "In our tests on 16 doped crystals with gaps under 1 eV in r²SCAN, it missed 66 measured coefficients by 20 μV/K in the median, and nine in ten by under 70."}, "notes": ["BoltzTraP2 interpolated the bands from 86 k-points that symmetry leaves distinct, and misses further points near the edges by about 1 meV.", "Each mass is that of one parabolic band with as many holes and the same conductivity or Seebeck coefficient.", "The values without an axis are for grains of all orientations side by side.", "While one sign of carrier conducts, the coefficient depends on how the relaxation time changes with energy, and not on its length. The second set of values has scattering in proportion to the density of states, which in doped crystals missed measurements by more, nearly always falling short, and sometimes had the wrong sign.", "Doping only moves the Fermi level in the static crystal's bands, which is crude at 10²¹ per cm³. Phonon drag and polarons are left out, and whether the crystal can be so doped or so heated isn't calculated.", "The remaining notes are on the crystal's structure and ground state.", "r²SCAN+rVV10 puts Cu's and Ag's filled d levels too high, so such a compound's gap is typically 0.6 to 1.1 eV too narrow, and can close."], "caution": "Some of these results are doubtful; see the notes after them.", "values": {"net_doping_per_cm3": [1e+18, 1e+19, 1e+20, 1e+21], "seebeck_coefficient_microvolt_per_K": {"300 K": [422, 230, 79, 50], "600 K": [518, 322, 148, 83], "900 K": [589, 393, 212, 108]}, "seebeck_coefficient_with_scattering_by_density_of_states_microvolt_per_K": {"300 K": [368, 181, 46, -28], "600 K": [457, 262, 89, -24], "900 K": [509, 314, 128, -5]}, "seebeck_coefficient_by_axis_microvolt_per_K": {"a": {"300 K": [422, 230, 79, 47], "600 K": [518, 322, 147, 78], "900 K": [587, 391, 210, 104]}, "c": {"300 K": [420, 229, 79, 61], "600 K": [519, 323, 151, 96], "900 K": [596, 401, 222, 120]}}, "conductivity_over_relaxation_time_1e18_per_ohm_m_s": {"300 K": [0.049, 0.48, 4.4, 28], "600 K": [0.045, 0.45, 4.1, 27], "900 K": [0.039, 0.39, 3.7, 25]}, "conductivity_over_relaxation_time_by_axis_1e18_per_ohm_m_s": {"a": {"300 K": [0.059, 0.58, 5.3, 33], "600 K": [0.054, 0.53, 4.9, 31], "900 K": [0.047, 0.47, 4.3, 29]}, "c": {"300 K": [0.03, 0.3, 2.7, 19], "600 K": [0.027, 0.27, 2.5, 19], "900 K": [0.024, 0.24, 2.3, 18]}}, "undoped_seebeck_coefficient_microvolt_per_K": {"600 K": -398, "900 K": -271}, "undoped_seebeck_coefficient_with_scattering_by_density_of_states_microvolt_per_K": {"600 K": -837, "900 K": -589}, "undoped_seebeck_coefficient_by_axis_microvolt_per_K": {"a": {"600 K": -339, "900 K": -229}, "c": {"600 K": -570, "900 K": -392}}, "undoped_conductivity_over_relaxation_time_1e18_per_ohm_m_s": {"600 K": 1e-05, "900 K": 0.0012}, "undoped_conductivity_over_relaxation_time_by_axis_1e18_per_ohm_m_s": {"a": {"600 K": 1.2e-05, "900 K": 0.0014}, "c": {"600 K": 7.9e-06, "900 K": 0.00095}}, "undoped_carriers_of_each_sign_per_cm3": {"600 K": 77000000000000.0, "900 K": 1e+16}, "fermi_level_below_the_valence_band_top_eV": {"300 K": [-0.06, 0.01, 0.12, 0.4], "600 K": [-0.18, -0.06, 0.1, 0.38], "900 K": [-0.33, -0.15, 0.05, 0.35]}, "conductivity_mass_in_electron_masses": {"300 K": [0.57, 0.58, 0.63, 0.99], "600 K": [0.63, 0.63, 0.68, 1.0], "900 K": [0.72, 0.72, 0.77, 1.1]}, "seebeck_mass_in_electron_masses": {"300 K": [0.57, 0.58, 0.6, 1.7], "600 K": [0.6, 0.61, 0.64, 1.4], "900 K": [0.7, 0.71, 0.77, 1.3]}, "highest_power_factor_over_relaxation_time_1e10_W_per_m_K2_s": {"300 K": 7.2, "600 K": 18, "900 K": 29}, "doping_at_that_power_factor_per_cm3": {"300 K": 1e+21, "600 K": 1e+21, "900 K": 1e+21}, "seebeck_coefficient_at_that_power_factor_microvolt_per_K": {"300 K": 50, "600 K": 83, "900 K": 108}, "with_a_coefficient_of_at_least_100_microvolt_per_K": {"highest_power_factor_over_relaxation_time_1e10_W_per_m_K2_s": {"300 K": 3.2, "600 K": 9.9}, "doping_at_that_power_factor_per_cm3": {"300 K": 4e+19, "600 K": 3e+20}, "seebeck_coefficient_at_that_power_factor_microvolt_per_K": {"300 K": 130, "600 K": 100}}, "gap_of_these_bands_eV": 1.28}, "structure": {"cell": {"a": 6.865, "c": 8.349}, "sites": [["K", "2a", 0, 0, 0], ["Ag", "4d", 0, 0.5, 0.25], ["Sb", "2b", 0, 0, 0.5], ["S", "8i", 0.1996, 0.1996, 0.3409]], "relaxed_in": "r²SCAN+rVV10", "starting_structure": "a measured one from the Crystallography Open Database"}, "ground_state": {"method": "r²SCAN+rVV10", "program": "dft", "energy_above_hull_meV_per_atom": 8, "magnetic_order": "none"}, "notes_on_the_results": {"notes": ["The bands are r²SCAN's, corrected by a fit to HSE06's own levels at 53 k-points. Near the edges the fit misses a point that is left out of it by about 1 meV, on average.", "The bands have a gap of 1.28 eV, against a gap of 0.62 eV in r²SCAN with spin–orbit coupling.", "Within 0.3 eV of their top, the valence bands have maxima at the zone-boundary point k = (0, 0, 1) (one valley). Here k is in the reciprocal axes of the conventional cell. Valleys with a barrier of under 15 meV between them count as one.", "The undoped values hang on the gap, and the coefficient above all on the assumption that electrons and holes have the same relaxation time. At 600 and 900 K they hold only for a perfect crystal, since a real one's defects can outnumber so few carriers. At 600 K the coefficient can be tens of μV/K off, since the sums count no state over 18 kT from the Fermi level. At 300 K the gap is too wide for the sums to give them.", "The highest power factor is sought among the dopings of 10¹⁷ to 10²¹ per cm³ that give the coefficient the carriers' own sign, and leave the Fermi level within 0.5 eV of the gap. At 300, 600 and 900 K it is still rising at one of those limits. At 300 and 600 K its coefficient is under 100 μV/K in size, so the carriers' own conduction of heat would leave a poor thermoelectric."]}, "run_times": {"this_property": ["r²SCAN single point, 2 runs (8 atoms): 14 s (75 k-points) and 22 s (192 k-points) on 4 vCPUs (Intel Xeon).", "r²SCAN single point with band energies, 2 runs (8 atoms, 5×5×5 k-mesh): 11 s (bands at 6 k-points) and 28 s (bands at 66 k-points) on 4 vCPUs (Intel Xeon).", "r²SCAN+SOC single point with band energies, 5 runs (8 atoms, 5×5×5 k-mesh): from 7 s (bands at 5 k-points) to 16 s (bands at 71 k-points) on 16 vCPUs (AMD EPYC), summing to 55 s.", "Gaussian-process model of a hybrid's correction to the bands, 3 runs: 1 to 2 s each on 4 vCPUs (AMD EPYC), summing to 4 s.", "HSE06+SOC single point with band energies, 2 runs (8 atoms, 16 k-points, light settings): 79 s (bands at 20 k-points) and 2.1 min (bands at 28 k-points) on 16 vCPUs (AMD EPYC).", "BoltzTraP2, band interpolation and Boltzmann transport (8 atoms, 6 bands, 86 irreducible k-points): 5 s on 4 vCPUs (AMD EPYC).", "BoltzTraP2, band interpolation and search for valleys (8 atoms, 6 bands, 86 irreducible k-points): 3 s on 4 vCPUs (AMD EPYC).", "Together these used 75 vCPU-minutes."]}}